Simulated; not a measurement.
{"formula": "C5H15B10IO2", "space_group": "P-1", "property": "band gap", "method": {"name": "HSE06, without phonons or spin–orbit coupling, but for the values that name the coupling", "program": "dft", "known_error": "In our tests on crystals of molecules or rare-gas atoms, HSE06's gap was 2 to 4.6 eV narrower than our G₀W₀'s and 3.8 narrower than one measured band gap, though 0.3 above one edge of absorption."}, "notes": ["The change that spin–orbit coupling makes to the gap is from HSE06 made self-consistent with it.", "Coordinates of k are in the reciprocal axes of the conventional cell."], "values": {"band_gap_eV": 4.96, "gap_type": "direct", "valence_top_at": "zone-boundary point k = (0.5, 0.5, 0.5)", "conduction_bottom_at": "zone-boundary point k = (0.5, 0.5, 0.5)", "least_direct_gap_eV": 4.96, "band_gap_with_spin_orbit_eV": 4.7, "gap_type_with_spin_orbit": "indirect, but nearly direct", "least_direct_gap_with_spin_orbit_eV": 4.72}, "structure": {"cell": {"a": 6.444, "b": 10.5, "c": 10.883, "alpha": 66.07, "beta": 88.82, "gamma": 80.28}, "sites": [["C", "2i", 0.0584, 0.0539, 0.3259], ["C", "2i", 0.1563, 0.8555, 0.7129], ["C", "2i", 0.2582, 0.4708, 0.7982], ["C", "2i", 0.2947, 0.6125, 0.791], ["C", "2i", 0.4326, 0.3374, 0.8941], ["H", "2i", 0.0787, 0.8066, 0.0136], ["H", "2i", 0.0469, 0.9457, 0.3422], ["H", "2i", 0.0928, 0.72, 0.3196], ["H", "2i", 0.1339, 0.4872, 0.2061], ["H", "2i", 0.1228, 0.0524, 0.4184], ["H", "2i", 0.1307, 0.5442, 0.5612], ["H", "2i", 0.1672, 0.4035, 0.0372], ["H", "2i", 0.1677, 0.0925, 0.2469], ["H", "2i", 0.2203, 0.8453, 0.809], ["H", "2i", 0.2332, 0.0311, 0.8632], ["H", "2i", 0.2706, 0.8935, 0.637], ["H", "2i", 0.345, 0.8566, 0.1487], ["H", "2i", 0.3956, 0.1143, 0.0852], ["H", "2i", 0.422, 0.5472, 0.3316], ["H", "2i", 0.448, 0.6341, 0.0584], ["B", "2i", 0.0153, 0.4255, 0.8049], ["B", "2i", 0.0476, 0.2946, 0.7394], ["B", "2i", 0.0559, 0.244, 0.917], ["B", "2i", 0.1729, 0.4448, 0.6649], ["B", "2i", 0.1859, 0.3607, 0.9522], ["B", "2i", 0.2383, 0.1495, 0.8455], ["B", "2i", 0.3114, 0.274, 0.6903], ["B", "2i", 0.3255, 0.1915, 0.9757], ["B", "2i", 0.4435, 0.3909, 0.7238], ["B", "2i", 0.4826, 0.2092, 0.8362], ["O", "2i", 0.1365, 0.7138, 0.7254], ["O", "2i", 0.4502, 0.6244, 0.8428], ["I", "2i", 0.3962, 0.2189, 0.5209]], "relaxed_in": "r²SCAN+rVV10", "starting_structure": "a measured one from the Crystallography Open Database"}, "ground_state": {"method": "r²SCAN+rVV10", "program": "dft", "energy_above_hull_meV_per_atom": 225, "band_gap_eV": 4.16, "band_gap_with_spin_orbit_eV": 3.91, "magnetic_order": "none"}, "notes_on_the_results": {"notes": ["The remaining notes are on the crystal's structure and ground state.", "Its volume ends 5% smaller than in the measured structure from which it began. The calculation leaves out thermal and zero-point expansion."]}, "run_times": {"this_property": ["HSE06 single point with band energies, 2 runs (66 atoms): 39 s (8 k-points, bands at 2 k-points) and 46 s (12 k-points, bands at 7 k-points) on 32 vCPUs (Intel Xeon).", "HSE06+SOC single point with band energies (66 atoms, 8 k-points, bands at 2 k-points): 4.1 min on 32 vCPUs (Intel Xeon).", "Together these used 2.9 vCPU-hours."]}}